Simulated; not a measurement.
{"formula": "Ti4BN2", "space_group": "Cmcm", "property": "relaxed structure and formation energy", "method": {"name": "r²SCAN", "program": "dft", "known_error": "On compounds other than oxides and halides in our tests, it missed measured formation enthalpies by 0.06 eV per atom and volumes by 1.6% on average. Its competing phases and elements may have used any of our builds. Put on one zero, their energies agreed within 0.13 meV per atom in nine of ten, but about one magnetic run in fifty ended in another state."}, "notes": ["A learned potential took the relaxation's first steps, and DFT finished it. No distortion of lower symmetry was looked for, except any that an order of spins or orbitals brings, so the crystal may be unstable against one.", "The hull is built from a list of measured and predicted phases of these elements, in the same method. Most of those were relaxed by a learned potential and then loosely by DFT, which in a few left the potential's cell as it was.", "In our tests the cohesive energies of 22 transition metals missed by 0.4 eV per atom on average, and a compound carries its elements' errors in proportion.", "The states at the Fermi level are averaged over about 0.1 eV.", "A label such as Ti1 counts that element's sites, in the structure's order.", "Our list of phases has no other structure of this formula, so none was compared."], "structure": {"cell": {"a": 3.047, "b": 9.879, "c": 10.212}, "sites": [["Ti", "4a", 0, 0, 0], ["Ti", "4c", 0, 0.4421, 0.25], ["Ti", "8f", 0, 0.2697, 0.6158], ["B", "4c", 0, 0.1064, 0.25], ["N", "8f", 0, 0.3642, 0.0632]], "relaxed_in": "r²SCAN", "before_relaxation": {"source": "a calculated one from the Alexandria database", "space_group": "Cmcm", "cell": {"a": 3.052, "b": 9.936, "c": 10.248}, "sites": [["Ti", "4a", 0, 0, 0], ["Ti", "4c", 0, 0.4428, 0.25], ["Ti", "8f", 0, 0.2698, 0.6159], ["B", "4c", 0, 0.1068, 0.25], ["N", "8f", 0, 0.3641, 0.0634]]}}, "values": {"formation_energy_eV_per_atom": -1.436, "energy_above_hull_meV_per_atom": 26, "cohesive_energy_eV_per_atom": 6.37, "band_gap_eV": 0.0, "states_at_fermi_level_per_eV_per_atom": 0.36, "unenhanced_sommerfeld_coefficient_mJ_per_K2_per_mol_of_atoms": 0.84, "density_g_per_cm3": 4.98, "volume_Å3_per_atom": 10.98, "magnetic_order": "none", "dimensions_of_bonding": 3, "is_polar": false, "nearest_neighbours_Å": {"Ti–N": 2.05, "Ti–B": 2.23}, "neighbours": {"Ti1": "4 N at 2.13 Å, 2 B at 2.76 Å and 12 Ti at 2.91 to 3.05 Å [TiN₄B₂ octahedron, uneven bonds]", "Ti2": "2 N at 2.06 Å, 2 B at 2.23 Å and 12 Ti at 2.93 to 3.16 Å", "Ti3": "3 N (1 at 2.05 and 2 at 2.09 Å), 2 B at 2.39 Å and 11 Ti at 2.74 to 3.16 Å", "B": "8 Ti (2 at 2.23, 4 at 2.39 and 2 at 2.76 Å)", "N": "6 Ti at 2.05 to 2.13 Å"}, "lowest_mixture_of_other_formulas": [{"formula": "Ti2N", "space_group": "P4_2/mnm", "share_of_atoms": 0.589, "formation_energy_eV_per_atom": -1.458, "structure_is_from": "the Materials Project"}, {"formula": "TiB2", "space_group": "P6/mmm", "share_of_atoms": 0.214, "formation_energy_eV_per_atom": -1.115, "structure_is_from": "the Materials Project"}, {"formula": "Ti6N5", "space_group": "C2/m", "share_of_atoms": 0.196, "formation_energy_eV_per_atom": -1.854, "structure_is_from": "Alexandria"}], "energy_above_that_mixture_meV_per_atom": 26}, "notes_on_the_results": {"notes": ["Through its 4 N, Ti1 shares edges with 4 Ti, and corners with 12 Ti (Ti–N–Ti 91 to 177°). Through its 2 N, Ti2 shares corners with 10 Ti (Ti–N–Ti 90 to 175°). Through its 3 N, Ti3 shares edges with 3 Ti, and corners with 9 Ti (Ti–N–Ti 90 to 177°). That count leaves out B.", "The formation energy is relative to ω-Ti (lower in r²SCAN than its usual form), α-rhombohedral B and N₂ molecules.", "The relaxed crystal is itself among the listed phases, one from Alexandria.", "No lower state came from starting with parallel spins."]}, "run_times": {"relaxation_and_ground_state": ["The learned potential PET-MAD, first guess at the structure, which DFT may not use (14 atoms): 16 s on 4 vCPUs (AMD EPYC).", "r²SCAN single point, 5 runs (14 atoms): from 9 s (80 k-points, spin-polarised) to 31 s (216 k-points, spin-polarised, light settings) on 4 vCPUs, summing to 98 s.", "r²SCAN relaxation (14 atoms, 240 k-points, 6 steps): 30 s on 4 vCPUs (Intel Xeon 6975P-C).", "r²SCAN single point with band energies (14 atoms, 324 k-points, bands at 274 k-points): 52 s on 4 vCPUs (Intel Xeon Platinum 8259CL).", "Together these used 13 vCPU-minutes."]}}